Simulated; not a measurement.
{"formula": "Y4Pd3Al", "space_group": "Pmm2", "property": "relaxed structure and formation energy", "method": {"name": "r²SCAN", "program": "dft", "known_error": "On alloys and other crystals with few anions or none in our tests, it missed measured formation enthalpies by 0.05 eV per atom and volumes by 1.5% on average. Its competing phases and elements may have used any of our builds. Put on one zero, their energies agreed within 0.13 meV per atom in nine of ten, but about one magnetic run in fifty ended in another state."}, "notes": ["A learned potential took the relaxation's first steps, and DFT finished it. No distortion of lower symmetry was looked for, except any that an order of spins or orbitals brings, so the crystal may be unstable against one.", "The hull is built from a list of measured and predicted phases of these elements, in the same method. Most of those were relaxed by a learned potential and then loosely by DFT, which in a few left the potential's cell as it was.", "In our tests the cohesive energies of 22 transition metals missed by 0.4 eV per atom on average, and a compound carries its elements' errors in proportion.", "The states at the Fermi level are averaged over about 0.1 eV.", "A label such as Y1 counts that element's sites, in the structure's order.", "The formation energy is relative to hcp Y (ferromagnetic in r²SCAN, unlike the real metal; the moments lower that metal by about 40 meV per Y atom), fcc Pd (ferromagnetic in r²SCAN, unlike the real metal; the moments lower that metal by about 10 meV per Pd atom) and fcc Al.", "Our list of phases has no other structure of this formula, so none was compared."], "values": {"formation_energy_eV_per_atom": -0.788, "energy_above_hull_meV_per_atom": 25, "cohesive_energy_eV_per_atom": 4.84, "band_gap_eV": 0.0, "states_at_fermi_level_per_eV_per_atom": 0.64, "unenhanced_sommerfeld_coefficient_mJ_per_K2_per_mol_of_atoms": 1.52, "density_g_per_cm3": 6.33, "volume_Å3_per_atom": 23.01, "magnetic_order": "none", "dimensions_of_bonding": 3, "is_polar": true, "nearest_neighbours_Å": {"Pd–Al": 2.75, "Pd–Pd": 2.86, "Y–Pd": 2.88}, "neighbours": {"Y1": "3 Pd (1 at 2.97 and 2 at 3.04 Å), 4 Al at 3.04 Å and 8 Y (6 at 3.80 and 2 at 3.89 Å)", "Y2": "5 Pd (1 at 2.88 and 4 at 3.05 Å), 2 Al at 3.05 Å and 8 Y (4 at 3.75, 2 at 3.80 and 2 at 3.89 Å)", "Y3": "7 Pd (4 at 2.99, 2 at 3.01 and 1 at 3.13 Å) and 8 Y (2 at 3.66, 4 at 3.75 and 2 at 3.80 Å)", "Y4": "6 Pd (4 at 2.99 and 2 at 3.01 Å), 1 Al at 3.18 Å and 8 Y (2 at 3.66 and 6 at 3.80 Å)", "Pd1 and Pd2": "2 Pd at 2.86 Å and 7 Y at 2.88 to 3.01 Å", "Pd3": "2 Al at 2.75 Å (109° apart) and 7 Y (2 at 3.04, 4 at 3.05 and 1 at 3.13 Å)", "Al": "2 Pd at 2.75 Å (109° apart) and 7 Y (4 at 3.04, 2 at 3.05 and 1 at 3.18 Å)"}, "shortest_distances_of_other_pairs_Å": {"Al–Al": 3.8}, "lowest_mixture_of_other_formulas": [{"formula": "YPd", "space_group": "Cmcm", "share_of_atoms": 0.5, "formation_energy_eV_per_atom": -0.921, "structure_is_from": "the Materials Project"}, {"formula": "Y4PdAl", "space_group": "F-43m", "share_of_atoms": 0.25, "formation_energy_eV_per_atom": -0.494, "structure_is_by_analogy": true}, {"formula": "YPdAl", "space_group": "Pnma", "share_of_atoms": 0.25, "formation_energy_eV_per_atom": -0.916, "structure_is_from": "the Materials Project"}], "energy_above_that_mixture_meV_per_atom": 25}, "structure": {"cell": {"a": 3.796, "b": 4.49, "c": 10.798}, "sites": [["Y", "1a", 0, 0, 0], ["Y", "1b", 0, 0.5, 0.2936], ["Y", "1c", 0.5, 0, 0.5091], ["Y", "1d", 0.5, 0.5, 0.7773], ["Pd", "1a", 0, 0, 0.7251], ["Pd", "1b", 0, 0.5, 0.5605], ["Pd", "1c", 0.5, 0, 0.2194], ["Al", "1d", 0.5, 0.5, 0.0721]], "relaxed_in": "r²SCAN", "before_relaxation": {"source": "a calculated one from the Alexandria database", "space_group": "Pmm2", "cell": {"a": 3.807, "b": 4.49, "c": 10.889}, "sites": [["Y", "1a", 0, 0, 0], ["Y", "1b", 0, 0.5, 0.295], ["Y", "1c", 0.5, 0, 0.509], ["Y", "1d", 0.5, 0.5, 0.7796], ["Pd", "1a", 0, 0, 0.7269], ["Pd", "1b", 0, 0.5, 0.5611], ["Pd", "1c", 0.5, 0, 0.2198], ["Al", "1d", 0.5, 0.5, 0.0734]]}}, "notes_on_the_results": {"notes": ["The relaxed crystal is itself among the listed phases, one from Alexandria.", "No lower state came from starting with parallel or opposed spins. The first, coarse run had moments, which died in the relaxation."]}, "run_times": {"relaxation_and_ground_state": ["The learned potential PET-MAD, first guess at the structure, which DFT may not use (8 atoms): 15 s on 4 vCPUs (AMD EPYC).", "r²SCAN single point, 10 runs (8 atoms): from 15 s (192 k-points, light settings) to 45 s (168 k-points, spin-polarised, light settings) on 4 vCPUs (AMD EPYC), summing to 5.0 min.", "r²SCAN single point, 2 runs (16 atoms, 96 k-points, spin-polarised, light settings): 19 to 24 s each on 16 vCPUs (AMD EPYC).", "r²SCAN relaxation, 2 runs (8 atoms, 210 k-points, spin-polarised, 6 steps): 29 to 39 s each on 16 vCPUs (AMD EPYC).", "r²SCAN single point with band energies (8 atoms, 252 k-points, bands at 224 k-points): 16 s on 16 vCPUs (AMD EPYC).", "Together these used 55 vCPU-minutes."]}}